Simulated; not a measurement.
{"formula": "AcBiCr2O6", "space_group": "R3", "property": "refractive index and optical absorption", "method": {"name": "r²SCAN+U by independent particles, moved to HSE06's gap, without excitons, local fields, phonons or spin–orbit coupling", "program": "dft", "known_error": "We have no test on magnets, and in our tests on 54 other crystals with direct gaps over 1.2 eV, it missed the refractive index measured below the gap by 3% on average."}, "notes": ["In a magnet one shift for all transitions is crude, and those within an ion's own shell, which colour many such crystals, are missing. If p, d or f levels of Bi form a band edge, spin–orbit coupling mixes them, which can brighten a weak or forbidden transition, though not one that parity forbids, and can shrink the spread between polarisations.", "Spin–orbit coupling, which is left out, narrows the band gap by an estimated 0.34 eV, and may move the onsets by as much.", "The onsets share the error of HSE06's gap. In our tests on 44 magnetic insulators of 3d metals, HSE06 missed the measured gap, mostly an edge of absorption, by 0.7 eV on average, and was usually too wide.", "Coordinates of k are in the reciprocal axes of the conventional cell.", "The remaining notes are on the crystal's structure and ground state.", "In our tests on oxides, the gap in r²SCAN with a U missed measured ones by 0.5 eV on average, and was about as often too wide as too narrow.", "With spin–orbit coupling a gap in r²SCAN+U is usually too narrow, so it needn't be nearer the real one than the gap without.", "r²SCAN+U can choose the wrong magnetic order, or give one to a crystal that really has none."], "values": {"refractive_index_at_long_wavelengths": 2.34, "electronic_permittivity": 5.46, "refractive_index_at_589_nm": 2.42, "refractive_index_at_589_nm_by_polarisation": {"across c": 2.43, "along c": 2.38}, "birefringence_at_long_wavelengths": 0.044, "birefringence_at_589_nm": 0.052, "abbe_number": 23, "onset_of_direct_absorption_at_1_per_μm_eV": 3.98, "onset_above_band_gap_eV": 0.29, "onset_of_direct_absorption_at_10_per_μm_eV": 4.21, "direct_absorption_at_589_nm_per_μm": 0, "efficiency_of_an_ideal_solar_cell_0.5_μm_thick_by_direct_absorption_percent": 0.1}, "structure": {"cell": {"a": 5.567, "c": 13.589}, "sites": [["Bi", "3a", 0, 0, 0], ["Cr", "3a", 0, 0, 0.2254], ["Cr", "3a", 0, 0, 0.7209], ["Ac", "3a", 0, 0, 0.4768], ["O", "9b", 0.1068, 0.3328, 0.3053], ["O", "9b", 0.1315, 0.7811, 0.7969]], "relaxed_in": "r²SCAN+U (U = 1 eV on Cr)", "starting_structure": "a calculated one from the Alexandria database"}, "ground_state": {"method": "r²SCAN+U", "program": "dft", "energy_above_hull_meV_per_atom": 12, "magnetic_order": "ferrimagnetic"}, "notes_on_the_results": {"notes": ["Every transition is moved up by 0.95 eV, which makes the least direct gap 3.84 eV, as in HSE06. The band gap in HSE06 is 3.69 eV, and without phonons nothing is absorbed between the two.", "The transition across r²SCAN+U's least direct gap, at the zone-boundary point k = (0, 0, 1.5), is weak: its Kane energy 2|p|²/m is 0.68 eV, as a mean over polarisations (0.00 across c and 2.1 along c). The first transition at that point whose mean Kane energy is 1 eV or more lies 1.69 eV higher.", "Some polarisation reaches 1 per μm at 3.87 eV, and at 4.02 eV all of them do, a spread of 0.15 eV. By axis, it is first reached at 4.02 eV across c and 3.87 eV along c.", "Up to 11 eV, the mean ε₂, smoothed by 0.1 eV, has peaks of 8.3 at 6.1 eV and 5.2 at 10.5 eV.", "The remaining notes are on the crystal's structure and ground state.", "Its opposed Cr moments are equal, as in an antiferromagnet, and it counts as ferrimagnetic only because no symmetry relates their sites."]}, "run_times": {"this_property": ["HSE06 single point with band energies (10 atoms, 4×4×4 k-mesh, bands at 3 k-points, spin-polarised): 70 s on 16 vCPUs (Intel Xeon).", "r²SCAN+U single point with independent-particle optics (10 atoms, 7×7×7 k-mesh, 50 empty bands, k·p interpolation between the k-points, spin-polarised): 19 min on 4 vCPUs (Intel Xeon).", "r²SCAN+U single point with independent-particle optics (10 atoms, 7×7×7 k-mesh, 1 k-point for the optics, 38 empty bands, spin-polarised): 27 s on 16 vCPUs (AMD EPYC).", "Together these used 1.7 vCPU-hours."]}}